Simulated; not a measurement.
{"material": "amorphous Sb₈Se₉₂", "nominal_atomic_percent": {"Sb": 8.0, "Se": 92.0}, "how_its_cells_were_made": "A learned potential (a NEP) cooled 6 melts of about 100 atoms (starting temperature 1200 K) at 0.7 K/ps, under 0.3 GPa, and another, PET-MAD, annealed them. VASP, in r²SCAN+rVV10 without spin, then relaxed each glass's atoms and volume at 0 K. The melts were cooled under a load, which was chosen to bring six trial glasses near their measured densities. So fast a quench leaves more disorder than a real glass has, and the composition may really crystallise or unmix.", "cell": "Number 2 of 6. One cell's values scatter about the glass's.", "atoms_in_the_cell": {"Sb": 8, "Se": 92}, "structure": {"method": "A learned potential's quench, last relaxed in r²SCAN+rVV10 by our DFT code.", "cubic_cell_side_angstrom": 14.584, "positions_angstrom": {"Sb": [[1.72, 1.36, 5.51], [9.75, 1.71, 7.67], [3.64, 10.64, 9.56], [9.54, 5.41, 9.16], [8.95, 14.56, 10.77], [10.49, 11.44, 11.16], [10.53, 10.17, 2.83], [13.37, 5.63, 8.81]], "Se": [[10.47, 6.51, 1.65], [11.42, 9.36, 12.41], [12.48, 5.71, 11.88], [8.15, 2.13, 3.03], [7.83, 0.47, 6.41], [4.32, 11.44, 0.38], [10.71, 14.14, 8.87], [0.76, 2.9, 11.0], [8.52, 5.64, 5.51], [5.81, 11.12, 8.16], [8.2, 3.57, 14.35], [0.2, 9.96, 12.95], [11.56, 13.17, 14.22], [1.69, 14.44, 7.62], [8.15, 9.45, 5.69], [3.82, 7.24, 2.74], [4.91, 5.67, 1.29], [12.72, 0.66, 11.33], [4.76, 2.24, 0.89], [11.76, 1.67, 5.81], [11.28, 2.18, 1.26], [8.7, 0.2, 4.26], [13.95, 14.35, 8.17], [7.4, 1.54, 13.39], [5.34, 0.23, 1.88], [11.55, 3.69, 9.34], [1.71, 6.98, 11.55], [4.99, 8.72, 10.76], [1.02, 4.16, 9.04], [6.34, 5.51, 4.47], [4.33, 1.59, 5.83], [5.97, 8.59, 13.95], [10.04, 9.88, 9.13], [2.13, 14.28, 3.56], [2.09, 4.01, 12.63], [4.34, 10.49, 4.43], [13.42, 1.97, 7.36], [2.31, 10.62, 1.41], [7.9, 10.77, 11.56], [4.56, 6.53, 13.81], [13.97, 4.9, 6.36], [2.38, 7.85, 7.49], [0.5, 13.1, 12.92], [3.66, 6.87, 10.18], [5.96, 2.96, 12.08], [9.93, 4.43, 13.05], [10.74, 7.01, 7.63], [13.98, 6.62, 13.44], [8.3, 11.67, 0.59], [1.02, 8.97, 5.83], [13.02, 10.33, 8.17], [2.83, 3.0, 2.12], [8.16, 4.11, 7.24], [14.16, 12.76, 2.39], [4.82, 5.52, 6.18], [4.02, 13.71, 0.17], [4.61, 2.49, 7.95], [12.41, 10.45, 4.61], [7.85, 11.57, 4.84], [5.03, 13.0, 7.0], [1.27, 1.28, 1.97], [1.77, 8.98, 14.47], [9.64, 13.54, 0.97], [10.66, 0.91, 12.51], [8.62, 6.8, 0.28], [12.26, 5.88, 5.05], [9.18, 8.18, 3.93], [12.67, 14.04, 3.56], [13.42, 11.46, 10.12], [13.27, 5.27, 3.0], [11.94, 3.72, 14.27], [6.07, 11.45, 3.21], [4.59, 7.85, 6.77], [10.15, 3.34, 3.06], [3.98, 12.47, 11.4], [1.89, 13.45, 10.99], [0.63, 4.79, 14.31], [0.48, 10.91, 7.0], [11.24, 8.17, 10.32], [4.74, 0.55, 9.41], [11.77, 12.55, 5.32], [3.24, 12.18, 5.68], [0.88, 9.13, 10.85], [12.76, 11.5, 0.86], [14.27, 0.73, 13.11], [7.11, 12.24, 13.19], [2.02, 6.3, 3.83], [4.17, 1.68, 11.38], [7.07, 8.37, 1.37], [0.09, 7.08, 2.6], [8.2, 2.23, 9.73], [11.77, 8.47, 1.3]]}}, "density": {"method": "The volume that VASP's r²SCAN+rVV10 gave after the learned potential's quench.", "known_error": "It was about 4% under the measured density in 32 chalcogenide glasses and films.", "g_per_cm3": 4.41}, "thermal_conductivity": {"method": "Calculated by the harmonic theory of Allen and Feldman, in r²SCAN+rVV10 without spin, by our plane-wave PAW DFT code. That relaxed the cell's atoms again at its volume, to 0.003 eV/Å, and found its force constants by perturbation theory, at 300 eV and Γ. They were interpolated to 4×4×4 wavevectors. The long-ranged forces of the Born charges are left out in this cell, where the filled and empty levels at that k-point, which may be a defect's, lie within 0.5 eV, and the levels there are smeared by 0.05 eV. A mode's diffusivity sums its couplings to the others by the heat flux, and we gave that sum's delta function a Gaussian's standard deviation of 0.32 meV, which is four spacings of the lower half of the modes. The modes have Bose–Einstein statistics, and the structure is frozen at every temperature. Anharmonicity, the long free paths of sound waves, any electrons' heat and a film's interfaces are left out.", "known_error": "It usually reads low, and it failed its check on changes. For about 35 chalcogenide glasses and films at room temperature, it gave a median of about 0.75 of the measured value, and 0.6 to 1.15 for eight in ten. Most bulk selenides read about 0.7, as did Ge₂Sb₂Te₅, the best-measured film, while one laboratory's films and two Te-rich glasses mostly read high. It followed the changes among bulk Ge–Ga–Se glasses, but among like tellurides it did worse than assuming none. Other temperatures are unchecked, and many such glasses soften or crystallise below 600 K.", "at_300_k_w_per_m_k": 0.13, "along_x_y_and_z_at_300_k_w_per_m_k": [0.134, 0.121, 0.136], "by_temperature_w_per_m_k": {"100 K": 0.122, "150 K": 0.127, "200 K": 0.129, "250 K": 0.13, "300 K": 0.13, "400 K": 0.131, "500 K": 0.131, "600 K": 0.131}}, "run_times": ["r²SCAN+rVV10 relaxation, perturbation theory and Allen–Feldman sums in our DFT code (100 atoms): 1,113 s on 16 vCPUs (AMD EPYC)."]}